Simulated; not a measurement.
{"formula": "Mg30NiVO32", "space_group": "P4/mmm", "property": "relaxed structure and formation energy", "method": {"name": "r²SCAN+U (U = 2.4 eV on Ni and 1 eV on V)", "program": "dft", "known_error": "On oxides and halides with a U in our tests, it missed measured formation enthalpies by 0.03 eV per atom and volumes by 1% on average. Its competing phases and elements may have used any of our builds. Put on one zero, their energies agreed within 0.13 meV per atom in nine of ten, but about one magnetic run in fifty ended in another state."}, "notes": ["A learned potential took the relaxation's first steps, and DFT finished it. No distortion of lower symmetry was looked for, except any that an order of spins or orbitals brings, so the crystal may be unstable against one.", "The hull is built from a list of measured and predicted phases of these elements, in the same method. Most of those were relaxed by a learned potential and then loosely by DFT, which in a few left the potential's cell as it was.", "The energies of the metals with a U, and of O₂, F₂ and Cl₂, each have a shift that is fitted to measured formation enthalpies.", "A label such as Mg1 counts that element's sites, in the structure's order.", "The formation energy is relative to hcp Mg, Ni's fitted energy, V's fitted energy and O₂'s fitted energy.", "Our list of phases has no other structure of this formula, so none was compared.", "The relaxed crystal is itself among the listed phases, one from the Materials Project.", "In our tests on oxides, the gap in r²SCAN with a U missed measured ones by 0.5 eV on average, and was about as often too wide as too narrow.", "r²SCAN+U can choose the wrong magnetic order, or give one to a crystal that really has none."], "caution": "Some of these results are doubtful; see the notes after them.", "values": {"formation_energy_eV_per_atom": -2.96, "energy_above_hull_meV_per_atom": 16, "band_gap_eV": 1.74, "density_g_per_cm3": 3.76, "volume_Å3_per_atom": 9.32, "magnetic_order": "ferromagnetic", "kind_of_order_is_decided_in_this_method": false, "net_moment_μB_per_formula_unit": 5.0, "dimensions_of_bonding": 3, "is_polar": false, "nearest_neighbours_Å": {"Mg–O": 2.07, "Ni–O": 2.07, "V–O": 2.13}, "neighbours": {"Mg1, Mg2, Mg3, Mg4, Mg5, Mg6, Mg7 and Mg8": "6 O at 2.07 to 2.11 Å [MgO₆ octahedron]", "Ni": "6 O (2 at 2.07 and 4 at 2.12 Å) [NiO₆ octahedron]", "V": "6 O (2 at 2.13 and 4 at 2.14 Å) [VO₆ octahedron]", "O1, O3, O4, O5 and O8": "6 Mg at 2.10 to 2.11 Å", "O2": "1 Ni at 2.07 Å, 4 Mg at 2.10 Å and 1 V at 2.13 Å", "O6": "5 Mg (1 at 2.09 and 4 at 2.10 Å) and 1 Ni at 2.12 Å", "O7": "5 Mg (1 at 2.07 and 4 at 2.11 Å) and 1 V at 2.14 Å"}, "shortest_distances_of_other_pairs_Å": {"Mg–Mg": 2.97, "Mg–Ni": 2.97, "Mg–V": 2.98}, "lowest_mixture_of_other_formulas": [{"formula": "MgO", "space_group": "Fm-3m", "share_of_atoms": 0.875, "formation_energy_eV_per_atom": -3.047, "structure_is_from": "the Materials Project"}, {"formula": "Mg3NiO4", "space_group": "Pm-3m", "share_of_atoms": 0.062, "formation_energy_eV_per_atom": -2.607, "structure_is_from": "the Materials Project"}, {"formula": "MgV2O4", "space_group": "I4_1/a", "share_of_atoms": 0.055, "formation_energy_eV_per_atom": -2.7, "structure_is_from": "the Materials Project"}, {"formula": "Ni", "share_of_atoms": 0.008}], "energy_above_that_mixture_meV_per_atom": 16}, "structure": {"cell": {"a": 8.417, "c": 8.418}, "sites": [["Mg", "1a", 0, 0, 0], ["Mg", "1b", 0, 0, 0.5], ["Mg", "2e", 0, 0.5, 0.5], ["Mg", "2f", 0, 0.5, 0], ["Mg", "4j", 0.2506, 0.2506, 0], ["Mg", "4k", 0.2497, 0.2497, 0.5], ["Mg", "8s", 0.2501, 0, 0.2499], ["Mg", "8t", 0.2501, 0.5, 0.2491], ["Ni", "1c", 0.5, 0.5, 0], ["V", "1d", 0.5, 0.5, 0.5], ["O", "2g", 0, 0, 0.2498], ["O", "2h", 0.5, 0.5, 0.2465], ["O", "4i", 0, 0.5, 0.2493], ["O", "4l", 0.25, 0, 0], ["O", "4m", 0.2496, 0, 0.5], ["O", "4n", 0.2485, 0.5, 0], ["O", "4o", 0.2455, 0.5, 0.5], ["O", "8r", 0.2504, 0.2504, 0.25]], "relaxed_in": "r²SCAN+U (U = 2.4 eV on Ni and 1 eV on V)", "before_relaxation": {"source": "a calculated one from the Materials Project", "space_group": "P4/mmm", "cell": {"a": 8.518, "c": 8.52}, "sites": [["Mg", "1a", 0, 0, 0], ["Mg", "1b", 0, 0, 0.5], ["Mg", "2e", 0, 0.5, 0.5], ["Mg", "2f", 0, 0.5, 0], ["Mg", "4j", 0.2504, 0.2504, 0], ["Mg", "4k", 0.2496, 0.2496, 0.5], ["Mg", "8s", 0.2501, 0, 0.25], ["Mg", "8t", 0.2498, 0.5, 0.2492], ["Ni", "1c", 0.5, 0.5, 0], ["V", "1d", 0.5, 0.5, 0.5], ["O", "2g", 0, 0, 0.25], ["O", "2h", 0.5, 0.5, 0.2462], ["O", "4i", 0, 0.5, 0.2497], ["O", "4l", 0.2499, 0, 0], ["O", "4m", 0.2496, 0, 0.5], ["O", "4n", 0.2482, 0.5, 0], ["O", "4o", 0.2452, 0.5, 0.5], ["O", "8r", 0.2503, 0.2503, 0.2501]]}}, "notes_on_the_results": {"notes": ["Through its 6 O, each Mg shares edges with 10 to 12 Mg, 0 to 1 Ni and 0 to 1 V, and corners with 4 to 6 Mg (Mg–O–Mg 178 to 180°), 0 to 2 Ni and 0 to 2 V. Through its 6 O, Ni shares edges with 12 Mg, and corners with 4 Mg and 2 V. Through its 6 O, V shares edges with 12 Mg, and corners with 4 Mg and 2 Ni.", "The lowest calculated mixture of competing phases rests on the fitted energy of Ni, with which that metal's compounds are usually off by 0.1 eV for each of its atoms, and seldom by over 0.3. Alloys and other metal-rich compounds of Ni are left out in r²SCAN+U, and one of them might lower the mixture.", "The magnetic order is undecided, since the lowest states are too close to rank with confidence.", "Occupations of the d shells' natural orbitals, out of 1 for each spin, with U = 2.4 eV on Ni and 1 eV on V: Ni, majority 1.00 × 5 and minority 1.00 × 3, 0.15 × 2; V, majority 0.99 × 3, 0.16 × 2 and minority 0.14, 0.13, 0.05 × 3.", "Whether the band gap is direct is left open, since the calculated cell is nearly 32 copies of a smaller one, whose bands it folds together."]}, "run_times": {"relaxation_and_ground_state": ["The learned potential PET-OMat, first guess at the structure, which DFT may not use (64 atoms): 14 s on 4 vCPUs (AMD EPYC).", "r²SCAN+U single point, 14 runs (spin-polarised): from 8 s (64 atoms, 3×3×3 k-mesh, light settings) to 79 s (128 atoms, 48 k-points) on 16 vCPUs, summing to 8.1 min.", "r²SCAN+U relaxation (64 atoms, 3×3×3 k-mesh, spin-polarised, 4 steps): 48 s on 16 vCPUs (Intel Xeon).", "r²SCAN+U single point (64 atoms, 3×3×3 k-mesh, light settings): 5.9 min on 4 vCPUs (Intel Xeon).", "r²SCAN+U single point with band energies, 2 runs (64 atoms, 96 k-points, spin-polarised): 38 s (bands at 24 k-points) and 2.1 min (bands at 52 k-points) on 16 vCPUs.", "Together these used 3.5 vCPU-hours."]}}